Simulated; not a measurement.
{"formula": "Ag3MnF8", "space_group": "C222", "property": "orbital make-up of the electronic states", "method": {"name": "r²SCAN+U (U = 1.7 eV on Mn), with Löwdin's projections of the states", "program": "our DFT code", "known_error": "In our tests on eleven compounds of Cr to Ni, VASP's U, which acts on other orbitals than our DFT code's, gave the d states 1 to 9 points more of the valence edge, in one made the lowest empty state another band's, and moved the d states' centre up by up to 0.4 eV and the anion's p down by up to 0.6 in the five where those were compared, while another choice of orbitals often changes a share by 10 to 60% of itself."}, "notes": ["Our DFT code projects the states on free atoms' orbitals, made orthogonal by Löwdin's method, and our own script averages over energy, so counts and shares are approximate.", "A shell's centre is the mean energy of the middle 80% of its filled states, over all its element's atoms, and its marks are the means around their 10% and 90% points. Its count includes its share of the bonds, so a formally empty shell has one too.", "What a shell has below the lowest energy that is counted, as in the 2s bands of N, O and F, is left out, so its count can be short.", "Energies are from the Fermi level, and states are counted down to −12 eV. A shell may have gaps between its marks, so its centre is a mean and needn't be a level. Weight in a distant band can pull a mark far out, and the centre too.", "The U lowers the filled states of the shell that it acts on and raises the empty ones, so these figures depend on its size.", "Densities of states are of both spins, and are converged to about 5%, except beside narrow peaks and in dips. Those at the Fermi level are averaged over about 0.1 eV, so beside a steep edge they take in its tail.", "The rest of the states lies in shells that aren't named, such as most elements' outer s, or in no orbital, as between the atoms. Most metals' empty p shells aren't projected on, so their neighbours' counts and shares take in part of that weight.", "The remaining notes are on the crystal's structure and ground state.", "r²SCAN+U can choose the wrong magnetic order, or give one to a crystal that really has none."], "caution": "The crystal's structure or ground state is in some doubt; see the notes after the results.", "values": {"filled_shells": {"Ag 4d": {"electrons_per_atom": 9.7, "centre_eV": -1.88, "lower_mark_eV": -4.2, "upper_mark_eV": -0.9}, "Mn 3d": {"electrons_per_atom": 4.6, "centre_eV": -5.72, "lower_mark_eV": -7.2, "upper_mark_eV": -2.9}, "F 2p": {"electrons_per_atom": 5.6, "centre_eV": -4.45, "lower_mark_eV": -6.2, "upper_mark_eV": -2.4}}, "states_at_the_fermi_level_per_eV_per_atom": 0.48, "mean_states_per_eV_per_atom_in_ranges_from_the_fermi_level": {"−1.5 to 0 eV": 0.66, "−0.3 to 0 eV": 0.33, "0 to 0.3 eV": 0.22, "0 to 1.5 eV": 0.12}, "shares_at_the_fermi_level_percent": {"Ag 4d": 65, "F 2p": 30, "Mn 3d": 1, "the rest": 3}, "states_at_the_fermi_level_per_eV_per_atom_of_its_element": {"Ag 4d": 1.26, "Mn 3d": 0.07, "F 2p": 0.22}}, "structure": {"cell": {"a": 5.555, "b": 10.588, "c": 6.802}, "sites": [["Ag", "2a", 0, 0, 0], ["Ag", "4k", 0.25, 0.25, 0.7555], ["Mn", "2d", 0, 0, 0.5], ["F", "4g", 0, 0.2033, 0], ["F", "4h", 0, 0.174, 0.5], ["F", "8l", 0.2271, 0.0059, 0.6901]], "relaxed_in": "r²SCAN+U (U = 1.7 eV on Mn)", "starting_structure": "a calculated one from the Alexandria database"}, "ground_state": {"method": "r²SCAN+U", "program": "our DFT code", "energy_above_hull_meV_per_atom": 75, "magnetic_order": "ferrimagnetic"}, "notes_on_the_results": {"notes": ["Within 1.5 eV of the Fermi level the density of states, per eV and atom and averaged over about 0.1 eV, is highest (1.86) at −1.40 eV. It stays above half of that from −2.18 to −1.18 eV, which reaches beyond those 1.5 eV. Unaveraged, it is under 0.002, as in a gap or a very light band, from about +0.52 to +1.12 eV.", "The remaining notes are on the crystal's structure and ground state.", "The crystal lies 75 meV per atom above another structure of this formula, one built by analogy with a form of Cd₃MnF₈, in space group R-3.", "The electrons with a U may settle in several states, and this is the lowest that a search found in this cell.", "The crystal comes out as a metal with its U, which suits insulators: a U favours moments, and an order of charges or orbitals that would open a gap can be missed."]}, "run_times": {"this_property": ["Our DFT code, r²SCAN+U single point with density of states (12 atoms, 245 k-points, 1,960-point k-mesh for the density of states, spin-polarised): 1.9 min on 16 vCPUs (AMD EPYC)."]}}